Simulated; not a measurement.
{"formula": "RbHC4O4Cl6", "space_group": "C2/c", "property": "relaxed structure and formation energy", "method": {"name": "r²SCAN+rVV10", "program": "dft", "known_error": "On molecular and organic crystals with hydrogen in our tests, none with a Hubbard U, it put 14 formation energies 0.1 eV per atom below their measured enthalpies, and made volumes 5% too small, on average. Its competing phases and elements may have used one too. Put on one zero, their energies agreed within 0.13 meV per atom in nine of ten, but about one magnetic run in fifty ended in another state."}, "notes": ["A learned potential took the relaxation's first steps, and DFT finished it. No distortion of lower symmetry was looked for, except any that an order of spins or orbitals brings, so the crystal may be unstable against one.", "The hull is built from a list of measured and predicted phases of these elements, in the same method. Most of those were relaxed by a learned potential and then loosely by DFT, which in a few left the potential's cell as it was.", "A label such as C1 counts that element's sites, in the structure's order.", "The formation energy is relative to bcc Rb, H₂ molecules, graphite, O₂ molecules and Cl₂ molecules.", "Our list of phases has no other structure of this formula, so none was compared.", "The gap in r²SCAN+rVV10 is typically 20 to 30% too narrow, by our tests."], "values": {"formation_energy_eV_per_atom": -0.858, "energy_above_hull_meV_per_atom": 138, "cohesive_energy_eV_per_atom": 4.19, "band_gap_eV": 4.64, "gap_is_direct": false, "least_direct_gap_eV": 4.68, "density_g_per_cm3": 2.37, "volume_Å3_per_atom": 18.01, "magnetic_order": "none", "dimensions_of_bonding": 2, "is_polar": false, "nearest_neighbours_Å": {"H–O": 1.21, "C–O": 1.22, "C–C": 1.57, "C–Cl": 1.77, "Rb–O": 2.88}, "neighbours": {"Rb": "6 O (2 at 2.88 and 4 at 2.95 Å) and 4 Cl (2 at 3.31 and 2 at 3.65 Å) [2 more Cl at 4.11 Å]", "H": "2 O at 1.21 Å (180° apart)", "C1": "2 O at 1.22 and 1.28 Å (128° apart) and 1 C at 1.57 Å", "C2": "1 C at 1.57 Å and 3 Cl (1 at 1.77, 1 at 1.78 and 1 at 1.79 Å)", "O1": "1 H at 1.21 Å, 1 C at 1.28 Å and 1 Rb at 2.88 Å", "O2": "1 C at 1.22 Å and 2 Rb at 2.95 Å", "Cl1 and Cl2": "1 C at 1.78 to 1.79 Å and 1 Rb at 3.31 to 3.65 Å", "Cl3": "1 C at 1.77 Å"}, "shortest_distances_of_other_pairs_Å": {"Rb–C": 3.69}, "lowest_mixture_of_other_formulas": [{"formula": "CO2", "space_group": "Pa-3", "share_of_atoms": 0.375, "formation_energy_eV_per_atom": -1.384, "structure_is_from": "the Materials Project"}, {"formula": "C2Cl6", "space_group": "Pnma", "share_of_atoms": 0.333, "formation_energy_eV_per_atom": -0.301, "structure_is_from": "the Materials Project"}, {"formula": "RbHCl2", "space_group": "I4/mcm", "share_of_atoms": 0.25, "formation_energy_eV_per_atom": -1.505, "structure_is_from": "OQMD"}, {"formula": "C", "share_of_atoms": 0.042}], "energy_above_that_mixture_meV_per_atom": 138}, "structure": {"cell": {"a": 20.363, "b": 6.638, "c": 8.985, "beta": 108.34}, "sites": [["Rb", "4e", 0, 0.3528, 0.25], ["H", "4a", 0, 0, 0], ["C", "8f", 0.0746, 0.1732, 0.6619], ["C", "8f", 0.1394, 0.1731, 0.8131], ["O", "8f", 0.0452, 0.0026, 0.6251], ["O", "8f", 0.0577, 0.3342, 0.5942], ["Cl", "8f", 0.1188, 0.3272, 0.9552], ["Cl", "8f", 0.162, 0.0721, 0.3922], ["Cl", "8f", 0.21, 0.2809, 0.7667]], "relaxed_in": "r²SCAN+rVV10", "before_relaxation": {"source": "a calculated one from the Materials Cloud three-dimensional crystals database, as copied in the data set Massive Atomic Diversity", "space_group": "C2/c", "cell": {"a": 21.104, "b": 6.663, "c": 9.172, "beta": 108.53}, "sites": [["Rb", "4e", 0, 0.3564, 0.25], ["H", "4a", 0, 0, 0], ["C", "8f", 0.0744, 0.1718, 0.6555], ["C", "8f", 0.1381, 0.1718, 0.8013], ["O", "8f", 0.0456, 0.0009, 0.6207], ["O", "8f", 0.0574, 0.3329, 0.5885], ["Cl", "8f", 0.1198, 0.3247, 0.9425], ["Cl", "8f", 0.1606, 0.0712, 0.3786], ["Cl", "8f", 0.2052, 0.2786, 0.7522]]}}, "notes_on_the_results": {"notes": ["The strongest bonds, judged by their lengths, form layers, and the shortest contact between those is Cl–Cl at 3.48 Å.", "No moments survive from a start with parallel spins.", "The band gap is indirect, from Γ to the zone-boundary point k = (1, 0, 0). The least direct gap lies at a point near k = (0.64, 0.03, −0.07). Here k is in the reciprocal axes of the conventional cell."]}, "run_times": {"relaxation_and_ground_state": ["The learned potential PET-MAD, first guess at the structure, which DFT may not use (32 atoms): 27 s on 4 vCPUs (AMD EPYC).", "r²SCAN+rVV10 single point (32 atoms, 16 k-points, spin-polarised): 13 s on 16 vCPUs (AMD EPYC).", "r²SCAN+rVV10 relaxation, 3 runs (32 atoms): from 10 s (16 k-points, 2 steps) to 20 s (16 k-points, 10 steps) on 16 vCPUs (AMD EPYC), summing to 48 s.", "r²SCAN+rVV10 single point with band energies, 3 runs (32 atoms, 16 k-points): from 9 s (bands at 12 k-points) to 16 s (bands at 51 k-points) on 16 vCPUs (AMD EPYC), summing to 36 s.", "Together these used 28 vCPU-minutes."]}}